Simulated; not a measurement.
{"material": "amorphous Al₀.₆Nd₀.₄O₁.₀₉N₀.₂₇ on GaN", "family": "amorphous insulators on GaN and silicon carbide", "design": {"channel": "GaN", "host": "Al", "guest": "Nd", "share": 0.4, "nitrogen": 0.2}, "what": "one cell of amorphous Al₀.₆Nd₀.₄O₁.₀₉N₀.₂₇", "formula": "Al28Nd19N13O51", "method": "Quenched from the melt with the learned potential PET-MAD, which also gave the vibrations, and relaxed with its cell in r²SCAN (our DFT code). The gap with vibrations is from one snapshot, so its difference from the gap at rest is noisy. A gap is at Γ. It passes over one filled level for every 20 anions, and up to as many empty ones that are spread over fewer than ten atoms. The optical permittivity is from r²SCAN in VASP.", "check_against_measurements": {"summary": "Barriers for holes were compared with 18 photoemission values from three groups, mostly of simple oxides on GaN. A change of insulator within one group's values was 0.63 eV off, against 1.03 eV for predicting no change, but among the metal oxides alone it was hardly better than predicting no change. Barriers for electrons failed the same check (1.6 eV off, no better than no change), and oxynitrides, the interface's own dipole and the other properties are unchecked.", "properties": {"barrier for holes": {"bar": "missed, with an error in a change of 0.63 eV, where 0.5 was allowed and predicting no change gives 1.03", "least_change_taken_as_resolved": "0.65 eV"}}, "failed": {"barrier for electrons": "an error in a change of 1.63 eV, against a bar of 0.50 and 1.60 for predicting no change"}}, "known_limit": "Against 12 measured cases on GaN and SiC, ten of this method's conduction edges were within about 0.8 eV, as often high as low. MgO's was about 3 eV too low, and that of an oxide of Al and Ti 1.5 eV too high. So a change in the barrier for electrons between insulators was no better than predicting none. Where our DFT code holds a lanthanide's 4f shell in the core, it uses pslibrary's PAW files with an added f projector. That projector was set by agreement with VASP, so a repeat in VASP isn't wholly independent.", "caveats": ["The learned potential treated Nd as La. DFT has Nd with its 4f shell in the core, so the edges leave out any 4f levels.", "By our own rule, a cell is partly crystallised if its cations' strongest Bragg peak is over half a perfect crystal's. Glassy ones have 0.15 to 0.4 of it, and some lie between.", "The hybrid's gaps of these glasses can miss those of real films by about 2 eV either way. Silica's is 9.9 eV against a measured 8.9 (Afanas'ev and Stesmans, 2000), and MgO's barriers on GaN are 2.3 eV for holes and 0.1 for electrons, against a measured 1.2 and 2.8 (Supardan and colleagues, 2019)."], "quench_ps": 14.1, "partly_crystallised": false, "density_g_cm3": 4.63, "optical_permittivity_zz": 3.566, "gap_ev": {"r2scan": 3.183, "hse06": 4.026, "dielectric_dependent_pbe0": 5.004, "dielectric_dependent_pbe0_with_vibrations": 4.771}, "cations": {"Al": {"anions_around": 4.071, "median_bond_angstrom": 1.81}, "Nd": {"anions_around": 6.316, "median_bond_angstrom": 2.445}}, "largest_force_left_ev_angstrom": 0.032, "structure_from_learned_potential": {"lattice_angstrom": [[11.843, 0.0, 0.0], [0.0, 11.843, 0.0], [0.0, 0.0, 11.843]], "sites_fractional": [["Al", 0.3487, 0.4021, 0.0348], ["O", 0.0811, 0.9546, 0.3696], ["Nd", 0.2976, 0.9421, 0.4047], ["Nd", 0.2245, 0.3224, 0.742], ["Nd", 0.324, 0.2556, 0.2884], ["Al", 0.5526, 0.0138, 0.0926], ["Al", 0.0101, 0.0931, 0.6801], ["O", 0.3543, 0.6579, 0.2618], ["O", 0.288, 0.4422, 0.3774], ["N", 0.8864, 0.4429, 0.8718], ["O", 0.8781, 0.1444, 0.7266], ["Al", 0.0037, 0.2027, 0.1412], ["Nd", 0.8412, 0.0914, 0.919], ["O", 0.09, 0.6981, 0.7464], ["O", 0.7501, 0.5033, 0.3376], ["N", 0.8916, 0.1409, 0.2342], ["O", 0.4916, 0.6126, 0.8831], ["Nd", 0.9193, 0.347, 0.6818], ["O", 0.5486, 0.8657, 0.1131], ["Al", 0.2097, 0.7654, 0.6743], ["O", 0.2965, 0.7083, 0.0301], ["N", 0.5514, 0.6048, 0.6694], ["Al", 0.1112, 0.1359, 0.9147], ["Al", 0.3635, 0.5108, 0.2648], ["O", 0.5447, 0.5957, 0.4001], ["O", 0.2704, 0.4223, 0.9132], ["O", 0.0903, 0.4533, 0.6936], ["O", 0.3801, 0.4411, 0.7071], ["O", 0.7018, 0.7695, 0.4304], ["O", 0.7033, 0.0372, 0.0788], ["Al", 0.0045, 0.6413, 0.0826], ["Nd", 0.059, 0.6075, 0.5562], ["O", 0.7468, 0.2375, 0.5739], ["O", 0.479, 0.9045, 0.4693], ["O", 0.6087, 0.4265, 0.8391], ["Al", 0.8223, 0.2512, 0.3144], ["Al", 0.5396, 0.009, 0.5633], ["Nd", 0.08, 0.4514, 0.2398], ["Nd", 0.8978, 0.6459, 0.8258], ["N", 0.085, 0.04, 0.7977], ["N", 0.6657, 0.1451, 0.7975], ["O", 0.9754, 0.0177, 0.5556], ["Al", 0.5966, 0.1137, 0.3324], ["Al", 0.4969, 0.5035, 0.7709], ["O", 0.8679, 0.5047, 0.5617], ["O", 0.6979, 0.6419, 0.9116], ["Al", 0.7933, 0.0271, 0.2011], ["Al", 0.7397, 0.1215, 0.6666], ["Al", 0.6301, 0.2616, 0.4862], ["Nd", 0.4006, 0.5419, 0.5363], ["O", 0.0722, 0.2185, 0.6181], ["Al", 0.8821, 0.4679, 0.415], ["N", 0.466, 0.032, 0.9598], ["O", 0.004, 0.548, 0.3833], ["Nd", 0.5562, 0.7726, 0.3069], ["Al", 0.6055, 0.5263, 0.9689], ["Al", 0.8129, 0.3917, 0.0002], ["O", 0.7956, 0.9164, 0.8614], ["Al", 0.3848, 0.1659, 0.9667], ["O", 0.488, 0.4498, 0.0326], ["O", 0.2526, 0.6523, 0.5891], ["O", 0.8663, 0.9003, 0.1785], ["O", 0.9154, 0.5639, 0.1699], ["O", 0.0728, 0.2816, 0.8758], ["N", 0.7089, 0.4691, 0.083], ["O", 0.0725, 0.5341, 0.9958], ["O", 0.9318, 0.7318, 0.9937], ["N", 0.6925, 0.9774, 0.62], ["O", 0.5847, 0.4023, 0.4976], ["N", 0.0413, 0.0912, 0.0439], ["O", 0.4893, 0.4227, 0.267], ["O", 0.2607, 0.8739, 0.2169], ["O", 0.7489, 0.737, 0.71], ["Al", 0.7094, 0.8819, 0.7444], ["N", 0.5389, 0.1368, 0.4726], ["Nd", 0.6988, 0.6186, 0.5455], ["Nd", 0.8108, 0.9119, 0.4621], ["Nd", 0.0619, 0.9232, 0.1724], ["O", 0.3733, 0.258, 0.082], ["O", 0.4604, 0.0389, 0.6947], ["Nd", 0.2269, 0.609, 0.8785], ["Nd", 0.0551, 0.1652, 0.4193], ["O", 0.5105, 0.1042, 0.2082], ["O", 0.9503, 0.3348, 0.0708], ["O", 0.2607, 0.1544, 0.8902], ["O", 0.9672, 0.7856, 0.5149], ["O", 0.7246, 0.271, 0.9745], ["O", 0.2788, 0.4529, 0.1559], ["O", 0.2947, 0.7996, 0.7944], ["Al", 0.6007, 0.4592, 0.3619], ["Al", 0.5266, 0.088, 0.8192], ["O", 0.2508, 0.1333, 0.4059], ["N", 0.6703, 0.2612, 0.3231], ["Nd", 0.2666, 0.9926, 0.747], ["N", 0.9303, 0.3286, 0.3843], ["Al", 0.0175, 0.4006, 0.9447], ["O", 0.1091, 0.7044, 0.1664], ["Al", 0.6252, 0.2796, 0.8584], ["Al", 0.7683, 0.5613, 0.1917], ["Nd", 0.5892, 0.3049, 0.1301], ["Al", 0.6128, 0.6871, 0.7888], ["N", 0.1956, 0.8906, 0.5834], ["O", 0.6946, 0.6888, 0.1867], ["O", 0.5829, 0.8329, 0.8159], ["O", 0.6976, 0.0044, 0.3142], ["Al", 0.0602, 0.9001, 0.5118], ["Nd", 0.4351, 0.8177, 0.9491], ["O", 0.1189, 0.2531, 0.2315], ["Nd", 0.7473, 0.8106, 0.0418], ["Al", 0.258, 0.7313, 0.1723], ["O", 0.4798, 0.2354, 0.8718]]}, "structure_after_r2scan": {"lattice_angstrom": [[11.673, -0.011, -0.266], [-0.011, 11.882, 0.044], [-0.266, 0.044, 11.628]], "sites_fractional": [["Al", 0.342, 0.4034, 0.038], ["O", 0.0827, 0.9628, 0.364], ["Nd", 0.298, 0.9518, 0.4058], ["Nd", 0.2187, 0.325, 0.7443], ["Nd", 0.3245, 0.2624, 0.289], ["Al", 0.5529, 0.0086, 0.0879], ["Al", 0.0113, 0.0923, 0.6793], ["O", 0.3585, 0.6581, 0.2593], ["O", 0.2927, 0.4424, 0.3808], ["N", 0.8804, 0.4408, 0.8691], ["O", 0.8821, 0.1425, 0.7325], ["Al", 0.0092, 0.2053, 0.1407], ["Nd", 0.8411, 0.0876, 0.9228], ["O", 0.0871, 0.7066, 0.7477], ["O", 0.7499, 0.5042, 0.3416], ["N", 0.893, 0.1477, 0.2292], ["O", 0.4883, 0.6124, 0.8807], ["Nd", 0.9188, 0.3439, 0.6879], ["O", 0.5468, 0.8623, 0.1148], ["Al", 0.208, 0.7719, 0.6715], ["O", 0.2927, 0.7134, 0.0269], ["N", 0.5468, 0.6012, 0.6666], ["Al", 0.1103, 0.136, 0.9114], ["Al", 0.369, 0.511, 0.2673], ["O", 0.5335, 0.5824, 0.3907], ["O", 0.2555, 0.4239, 0.9153], ["O", 0.0857, 0.4615, 0.7069], ["O", 0.3734, 0.4386, 0.7018], ["O", 0.6958, 0.7589, 0.4317], ["O", 0.706, 0.0264, 0.0743], ["Al", 0.0045, 0.6444, 0.0852], ["Nd", 0.0493, 0.6109, 0.5672], ["O", 0.7547, 0.2389, 0.5758], ["O", 0.4829, 0.9036, 0.4577], ["O", 0.6054, 0.4244, 0.8443], ["Al", 0.8252, 0.2555, 0.3111], ["Al", 0.5401, 0.0082, 0.5578], ["Nd", 0.079, 0.4486, 0.2489], ["Nd", 0.8933, 0.6419, 0.8334], ["N", 0.0872, 0.0327, 0.7991], ["N", 0.6659, 0.1463, 0.7937], ["O", 0.9731, 0.0222, 0.5482], ["Al", 0.602, 0.1169, 0.3298], ["Al", 0.4928, 0.5008, 0.77], ["O", 0.8664, 0.5027, 0.5667], ["O", 0.6985, 0.6415, 0.9149], ["Al", 0.7996, 0.027, 0.2026], ["Al", 0.743, 0.1199, 0.666], ["Al", 0.6321, 0.2624, 0.488], ["Nd", 0.3926, 0.546, 0.5353], ["O", 0.0742, 0.2195, 0.6201], ["Al", 0.8858, 0.4675, 0.4189], ["N", 0.4591, 0.0256, 0.952], ["O", 0.0077, 0.5488, 0.3905], ["Nd", 0.5489, 0.7628, 0.3019], ["Al", 0.6039, 0.5262, 0.9733], ["Al", 0.8163, 0.3897, 0.0033], ["O", 0.7956, 0.9138, 0.8664], ["Al", 0.3849, 0.1645, 0.9668], ["O", 0.4819, 0.4542, 0.0348], ["O", 0.2447, 0.6546, 0.5899], ["O", 0.8709, 0.8996, 0.1841], ["O", 0.9183, 0.562, 0.1707], ["O", 0.0629, 0.2797, 0.8708], ["N", 0.7099, 0.4628, 0.0858], ["O", 0.0666, 0.5471, 0.9856], ["O", 0.9256, 0.7362, 0.9983], ["N", 0.6945, 0.9757, 0.6195], ["O", 0.5895, 0.4024, 0.5025], ["N", 0.0432, 0.0924, 0.0438], ["O", 0.4849, 0.4084, 0.2634], ["O", 0.2658, 0.876, 0.2208], ["O", 0.749, 0.7321, 0.7074], ["Al", 0.7102, 0.8772, 0.7446], ["N", 0.5415, 0.1378, 0.4683], ["Nd", 0.6918, 0.6063, 0.5424], ["Nd", 0.8047, 0.9029, 0.4682], ["Nd", 0.065, 0.9223, 0.1706], ["O", 0.3711, 0.2583, 0.0825], ["O", 0.4583, 0.0395, 0.6868], ["Nd", 0.2212, 0.6118, 0.8736], ["Nd", 0.0604, 0.165, 0.4191], ["O", 0.5195, 0.1064, 0.1975], ["O", 0.9624, 0.3422, 0.0731], ["O", 0.2595, 0.1635, 0.8822], ["O", 0.97, 0.7906, 0.5121], ["O", 0.7311, 0.2647, 0.9808], ["O", 0.2729, 0.4525, 0.1593], ["O", 0.2971, 0.8016, 0.7952], ["Al", 0.6014, 0.4469, 0.3591], ["Al", 0.5261, 0.0874, 0.8166], ["O", 0.2554, 0.1381, 0.4112], ["N", 0.671, 0.2684, 0.3227], ["Nd", 0.2697, 0.9927, 0.7521], ["N", 0.9386, 0.3324, 0.381], ["Al", 0.0219, 0.4054, 0.9398], ["O", 0.1099, 0.7114, 0.1698], ["Al", 0.63, 0.2782, 0.8592], ["Al", 0.7689, 0.5605, 0.1935], ["Nd", 0.5854, 0.3037, 0.1246], ["Al", 0.6117, 0.6844, 0.7862], ["N", 0.2013, 0.8988, 0.5807], ["O", 0.6901, 0.6847, 0.1832], ["O", 0.5827, 0.8287, 0.8123], ["O", 0.7101, 0.0126, 0.3204], ["Al", 0.0612, 0.9064, 0.5064], ["Nd", 0.4385, 0.8097, 0.9453], ["O", 0.1252, 0.2546, 0.2364], ["Nd", 0.748, 0.8119, 0.045], ["Al", 0.2598, 0.7358, 0.1708], ["O", 0.4861, 0.2323, 0.8807]]}, "run_times": ["r²SCAN and HSE06 on the channel's crystal in our DFT code (4 atoms): 11 s on 16 vCPUs (Intel Xeon).", "melt, quench and vibrations of the glass with PET-MAD, 6 runs (111 atoms): 2,066 to 3,667 s each on 4 vCPUs (AMD EPYC).", "r²SCAN relaxation of the glass in our DFT code, 6 runs (111 atoms): 195 to 579 s each on 16 vCPUs (AMD EPYC, Intel Xeon).", "levels of the glass in our DFT code, once with HSE06 and twice with dielectric-dependent PBE0, 6 runs (111 atoms): 138 to 622 s each on 16 vCPUs (AMD EPYC, Intel Xeon).", "melt and quench of the insulator on the channel with PET-MAD, 10 runs (294 atoms): 1,301 to 6,378 s each on 16 vCPUs (AMD EPYC).", "r²SCAN relaxation of the stack in our DFT code, 10 runs (384 atoms): 486 to 2,043 s each on 16 vCPUs (AMD EPYC, Intel Xeon)."]}